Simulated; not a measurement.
{"formula": "LiH2Cl", "space_group": "Amm2", "property": "orbital make-up of the electronic states", "method": {"name": "r²SCAN+rVV10, with Löwdin's projections of the states", "program": "our DFT code", "known_error": "In our tests on 61 crystals, our DFT code and VASP agreed within 0.05 eV on a centre and 1 point on a share nine times in ten, but another choice of orbitals often changes a share by 10 to 60% of itself, and typically moves a centre by 0.1 eV, or by 0.3 for an early metal's d and 0.7 for a metal's p."}, "notes": ["Our DFT code projects the states on free atoms' orbitals, made orthogonal by Löwdin's method, and our own script averages over energy, so counts and shares are approximate.", "A shell's centre is the mean energy of the middle 80% of its filled states, over all its element's atoms, and its marks are the means around their 10% and 90% points. Its count includes its share of the bonds, so a formally empty shell has one too.", "Energies are from the valence-band top, and states are counted down to −12 eV, or −17 for Cl 3p. A shell may have gaps between its marks, so its centre is a mean and needn't be a level. Weight in a distant band can pull a mark far out, and the centre too.", "The shares of the highest filled and the lowest empty state are means over any states that are degenerate with them. Those within 0.3 eV can differ, since a flatter band nearby can outweigh that state.", "The remaining notes are on the crystal's structure and ground state.", "The gap in r²SCAN+rVV10 is typically 20 to 30% too narrow, by our tests."], "caution": "Some of these results are doubtful; see the notes after them.", "structure": {"cell": {"a": 4.955, "b": 4.033, "c": 6.729}, "sites": [["Li", "2a", 0, 0, 0], ["H", "4e", 0.5, 0.0927, 0.0257], ["Cl", "2a", 0, 0, 0.6605]], "relaxed_in": "r²SCAN+rVV10", "starting_structure": "a calculated one from the Alexandria database"}, "values": {"filled_shells": {"H 1s": {"electrons_per_atom": 1.0, "centre_eV": -3.96, "lower_mark_eV": -4.1, "upper_mark_eV": -3.6}, "Cl 3p": {"electrons_per_atom": 5.8, "centre_eV": -0.57, "lower_mark_eV": -1.3, "upper_mark_eV": -0.1}}, "shares_within_0.3_eV_of_the_valence_band_top_percent": {"Cl 3p": 97, "H 1s": 2, "the rest": 1}, "shares_within_0.3_eV_of_the_conduction_band_bottom_percent": {"H 1s": 54, "Cl 3p": 1, "the rest": 45}, "shares_of_the_highest_filled_state_percent": {"Cl 3p": 100}, "shares_of_the_lowest_empty_state_percent": {"H 1s": 60, "the rest": 40}}, "ground_state": {"method": "r²SCAN+rVV10", "program": "our DFT code", "energy_above_hull_meV_per_atom": 74, "magnetic_order": "none"}, "notes_on_the_results": {"notes": ["The rest of the states lies in shells that aren't named, such as most elements' outer s, or in no orbital, as between the atoms. At the conduction-band bottom it is so large that the named shells are a poor description. Most metals' empty p shells aren't projected on, so their neighbours' counts and shares take in part of that weight.", "The remaining notes are on the crystal's structure and ground state.", "The crystal's relaxation began in space group Pm with 4 atoms in the primitive cell, and ended within 0.03 Å of the higher symmetry of space group Amm2."]}, "run_times": {"this_property": ["Our DFT code, r²SCAN+rVV10 single point with density of states (4 atoms, 245 k-points, 2,816-point k-mesh for the density of states): 10 s on 16 vCPUs (Intel Xeon)."]}}